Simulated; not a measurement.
{"material": "amorphous SiO₂/largely crystalline HfO₂ with an oxide layer of 75% Th and 25% Mg", "family": "dipole layers between amorphous silica and largely crystalline hafnia", "design": {"dopant": "Th", "codopant": "Mg", "share": 25}, "added_cations_1e14_per_cm2": {"Mg": 1.81, "Th": 5.44}, "method": "Learned potentials made this structure. NEP89 quenched the two films, and PET-MAD relaxed them, and then, with every mass set to 25 u, melted the middle of the stack at 5000 K, held it at 3200 K for 4.5 ps, cooled it to 1400 K in 9 ps and then to 100 K, and relaxed it. r²SCAN at 500 eV (PAW, Γ point, dipole correction) then relaxed it for up to 12 steps, towards 0.12 eV/Å. Atoms tagged 0 stayed where the potentials put them, and those tagged 2 moved as one body. The undoped stacks' and crystalline oxides' values were calculated beforehand in the DFT code, with the same PAW files. A threshold shift is the vacuum step of a blank, which is the same stack with a layer of HfO₂, less this stack's.", "check_against_measurements": "This method missed its check: for six elements, differences between mean shifts were 0.32 V off, where 0.25 was allowed and predicting no change gives 0.44. That supports a large change's direction, and not its size. The other quantities are unchecked. No measured shift was compared for Th.", "limits": "There is no silicon channel, gate metal or fixed charge, and the layer was put at the interface by hand. The potentials have no explicit long-range electrostatics. PET-MAD's energies favour large dipoles more than r²SCAN's do, so it probably exaggerates differences between layers. The slab's free faces can set its gap. The melt's height is fixed by an assumed volume for each oxide, which the added thickness mostly repeats.", "note": "This is one small glass. Its step scatters from glass to glass by 0.6 to 1.2 V, depending on the layer, so only the mean of many is a prediction. A state's shares are as the DFT code divides it among the atoms, and another division would give other shares.", "zero_of_the_shifts": "The blank only adds HfO₂ to HfO₂, which should shift nothing, yet its vacuum step lies 0.26 ± 0.05 V from that of the stack with no layer, for an unknown cause. So the zero of these shifts is unsure by about that much, and those from the blank were mostly more negative than the measured ones.", "threshold_shift_of_all_cells_V": {"mean": -0.426, "standard_error": 0.066, "cells": 126, "mean_from_the_stack_with_no_layer": -0.151}, "r2SCAN": {"vacuum_step_hafnia_less_silica_eV": -1.355, "slab_gap_eV": 4.42, "highest_filled_state_shares": {"Si": 0.01, "O": 0.94, "Hf": 0.01, "Mg": 0.0, "Th": 0.04}, "lowest_empty_state_shares": {"Si": 0.0, "O": 0.4, "Hf": 0.59, "Mg": 0.0, "Th": 0.01}, "threshold_shift_V": -0.153, "largest_force_left_eV_per_angstrom": 0.137, "dopants": {"Mg": {"effective_coordination_number": 4.78, "oxygen_bond_angstrom": 2.082, "share_of_its_oxygens_on_Si": 0.5, "share_of_its_oxygens_on_Hf": 0.6}, "Th": {"effective_coordination_number": 5.41, "oxygen_bond_angstrom": 2.302, "share_of_its_oxygens_on_Si": 0.34, "share_of_its_oxygens_on_Hf": 0.69}}, "Si_O_Si_bridges": 41, "oxygens_on_one_Si": 14, "O_O_bonds": 0}, "structure_from_the_learned_potentials": {"cell_angstrom": [10.5, 10.5, 30.0], "elements": "Si O O O O O O Si O Si O O Si O Si Si O O O O O O O Si O Si Si Si O Si O O Si O Si O O O Si Si O O O O O O Si Si O O O O O O Si Si O O O O O Si Si O O O O Si O Si O Si O Hf Hf O Hf Hf Hf O O Hf Hf O O Hf Hf O Hf O O O O O O O Hf O Hf Hf O O O Hf O O O O O O Hf O O Hf O O O Hf O O O Hf O O O Hf O Hf O O O O O O O Hf Hf O Hf Hf O O O O O O O Mg O O O O Th O O O O Mg Th Th Th O O Th Th O", "tags": "0001010101010001011001101010100111000001011010011110001100101100101111101222212122212212112121222111122122112211111112222221122111212121122121111111111111111111111111", "positions_angstrom": [[4.192, 7.309, 6.574], [10.113, 2.678, 7.25], [5.676, 0.878, 5.452], [3.373, 5.155, 12.413], [7.445, 2.252, 6.957], [3.671, 7.845, 12.58], [2.158, 2.069, 6.728], [5.56, 9.899, 11.433], [2.629, 6.923, 6.346], [0.384, 10.002, 10.902], [1.363, 6.406, 8.674], [1.985, 6.891, 11.045], [7.486, 5.762, 8.908], [6.693, 7.176, 8.795], [5.198, 10.013, 6.271], [8.203, 0.303, 10.102], [8.448, 8.192, 6.707], [8.222, 6.521, 12.854], [9.691, 4.023, 14.835], [10.499, 6.681, 6.307], [5.989, 3.708, 5.584], [7.92, 4.183, 17.103], [0.44, 8.666, 9.938], [3.377, 1.341, 7.524], [1.397, 9.625, 12.15], [1.363, 6.176, 7.047], [7.934, 7.224, 14.316], [5.959, 2.256, 6.334], [6.69, 0.445, 10.753], [1.162, 3.162, 7.41], [6.44, 9.789, 7.292], [8.915, 1.754, 13.626], [0.742, 7.048, 10.057], [9.306, 10.341, 11.243], [8.837, 1.728, 7.555], [5.156, 6.067, 6.214], [8.263, 9.516, 9.11], [6.666, 4.734, 7.954], [5.213, 7.354, 9.412], [8.692, 3.375, 13.719], [4.788, 8.552, 5.668], [7.654, 5.345, 10.454], [4.525, 6.291, 10.416], [4.737, 2.256, 7.434], [2.488, 2.795, 11.239], [1.644, 3.34, 8.966], [6.424, 5.077, 6.36], [3.149, 3.538, 12.507], [8.492, 6.365, 15.63], [3.929, 10.308, 11.598], [6.33, 7.177, 14.711], [8.926, 6.031, 8.225], [8.643, 1.626, 9.162], [3.774, 10.405, 6.94], [2.967, 9.408, 12.589], [8.773, 5.583, 11.64], [4.245, 7.67, 8.171], [7.83, 5.786, 5.859], [5.476, 8.64, 10.418], [1.404, 4.589, 6.723], [4.45, 4.213, 16.925], [2.294, 7.049, 16.868], [8.938, 6.659, 6.714], [8.978, 0.225, 6.942], [9.569, 1.988, 18.767], [2.813, 1.052, 9.021], [10.022, 6.284, 10.834], [1.936, 2.05, 9.949], [0.794, 0.973, 10.348], [3.424, 6.524, 11.605], [9.074, 4.132, 12.293], [8.029, 9.513, 7.5], [4.034, 1.757, 15.449], [9.6, 1.535, 24.121], [4.352, 9.368, 23.02], [0.854, 7.929, 24.545], [6.101, 1.533, 24.122], [0.815, 3.161, 19.014], [9.6, 6.784, 24.12], [4.224, 9.668, 20.934], [2.602, 8.252, 22.728], [7.85, 9.371, 23.024], [2.602, 6.781, 24.118], [4.309, 4.384, 20.813], [0.848, 5.488, 24.487], [0.851, 4.118, 23.019], [9.65, 5.867, 20.411], [7.846, 5.491, 24.494], [2.58, 0.411, 20.456], [0.807, 4.401, 20.837], [7.852, 2.683, 24.548], [0.886, 9.623, 20.855], [6.102, 3.004, 22.732], [2.622, 9.752, 18.802], [7.852, 7.932, 24.548], [4.35, 7.929, 24.546], [7.85, 4.121, 23.022], [2.662, 2.106, 17.912], [9.753, 4.962, 16.536], [7.994, 8.423, 18.991], [9.773, 9.726, 18.884], [2.601, 3.001, 22.727], [4.349, 2.68, 24.546], [4.247, 3.334, 18.87], [7.846, 0.242, 24.496], [9.589, 0.282, 22.537], [6.07, 4.349, 18.965], [7.927, 4.444, 20.765], [0.854, 2.68, 24.545], [2.597, 0.277, 22.535], [2.668, 5.793, 20.402], [2.591, 7.067, 18.541], [7.87, 6.988, 20.58], [6.379, 0.044, 17.106], [0.782, 0.716, 15.671], [6.558, 6.877, 18.391], [8.653, 8.666, 14.285], [0.852, 9.368, 23.02], [9.6, 8.256, 22.732], [6.096, 0.28, 22.536], [0.848, 0.238, 24.489], [4.351, 4.118, 23.019], [2.598, 5.527, 22.535], [7.977, 9.663, 20.736], [4.046, 1.788, 20.183], [6.101, 6.781, 24.121], [6.095, 5.53, 22.534], [6.165, 5.833, 20.37], [0.975, 1.661, 20.399], [0.941, 6.971, 20.538], [4.352, 0.238, 24.492], [7.945, 1.82, 20.591], [6.102, 8.254, 22.733], [4.897, 9.674, 16.202], [9.589, 5.531, 22.535], [7.953, 3.25, 19.022], [9.626, 0.597, 20.355], [9.601, 3.005, 22.732], [2.601, 1.532, 24.119], [0.851, 8.432, 19.06], [4.351, 5.487, 24.491], [7.952, 9.38, 17.088], [9.667, 7.198, 18.708], [1.302, 5.818, 16.436], [3.695, 7.076, 16.056], [7.252, 1.031, 15.624], [5.994, 9.44, 18.86], [4.237, 8.47, 19.266], [9.711, 4.575, 18.82], [3.132, 9.666, 14.169], [5.966, 9.918, 13.009], [1.4, 8.444, 16.88], [5.802, 1.664, 13.965], [4.434, 6.89, 20.392], [2.536, 4.423, 18.913], [4.595, 2.872, 12.686], [0.536, 3.403, 16.999], [4.686, 8.322, 14.66], [2.708, 0.012, 16.36], [9.274, 0.09, 15.106], [6.229, 5.626, 16.592], [2.201, 3.363, 13.788], [6.297, 1.794, 18.324], [2.479, 3.567, 15.913], [6.053, 0.654, 20.376], [7.107, 3.556, 14.104]]}, "structure_after_r2SCAN": {"cell_angstrom": [10.5, 10.5, 30.0], "elements": "Si O O O O O O Si O Si O O Si O Si Si O O O O O O O Si O Si Si Si O Si O O Si O Si O O O Si Si O O O O O O Si Si O O O O O O Si Si O O O O O Si Si O O O O Si O Si O Si O Hf Hf O Hf Hf Hf O O Hf Hf O O Hf Hf O Hf O O O O O O O Hf O Hf Hf O O O Hf O O O O O O Hf O O Hf O O O Hf O O O Hf O O O Hf O Hf O O O O O O O Hf Hf O Hf Hf O O O O O O O Mg O O O O Th O O O O Mg Th Th Th O O Th Th O", "tags": "0001010101010001011001101010100111000001011010011110001100101100101111101222212122212212112121222111122122112211111112222221122111212121122121111111111111111111111111", "positions_angstrom": [[4.192, 7.309, 6.574], [10.113, 2.678, 7.25], [5.676, 0.878, 5.452], [3.609, 5.155, 12.518], [7.445, 2.252, 6.957], [3.703, 7.861, 12.38], [2.158, 2.069, 6.728], [5.706, 9.816, 11.453], [2.629, 6.923, 6.346], [0.607, 10.078, 10.968], [1.363, 6.406, 8.674], [1.952, 6.59, 11.108], [7.486, 5.762, 8.908], [6.693, 7.176, 8.795], [5.198, 10.013, 6.271], [8.323, 0.285, 10.113], [8.448, 8.192, 6.707], [8.42, 6.583, 12.712], [10.428, 4.007, 14.487], [10.499, 6.681, 6.307], [5.989, 3.708, 5.584], [8.89, 4.111, 16.784], [0.811, 8.764, 9.993], [3.377, 1.341, 7.524], [1.575, 9.728, 12.275], [1.363, 6.176, 7.047], [8.62, 7.332, 14.146], [5.959, 2.256, 6.334], [6.861, 0.427, 10.888], [1.162, 3.162, 7.41], [6.44, 9.789, 7.292], [9.234, 1.913, 13.28], [0.864, 7.108, 10.052], [9.489, 10.32, 11.183], [8.837, 1.728, 7.555], [5.156, 6.067, 6.214], [8.263, 9.516, 9.11], [6.666, 4.734, 7.954], [5.213, 7.354, 9.412], [9.231, 3.523, 13.523], [4.788, 8.552, 5.668], [7.69, 5.326, 10.44], [4.528, 6.258, 10.369], [4.737, 2.256, 7.434], [2.923, 2.918, 11.061], [1.644, 3.34, 8.966], [6.424, 5.077, 6.36], [3.632, 3.503, 12.379], [9.336, 6.374, 15.301], [4.132, 10.366, 11.62], [7.109, 7.389, 14.772], [8.926, 6.031, 8.225], [8.643, 1.626, 9.162], [3.774, 10.405, 6.94], [3.181, 9.428, 12.589], [8.91, 5.677, 11.483], [4.245, 7.67, 8.171], [7.83, 5.786, 5.859], [5.524, 8.652, 10.361], [1.404, 4.589, 6.723], [5.442, 4.124, 16.615], [3.123, 7.103, 16.502], [8.938, 6.659, 6.714], [8.978, 0.225, 6.942], [10.571, 2.05, 18.42], [2.813, 1.052, 9.021], [9.979, 6.537, 10.628], [2.08, 2.129, 9.975], [0.975, 1.115, 10.58], [3.462, 6.458, 11.594], [9.441, 4.274, 12.072], [8.029, 9.513, 7.5], [4.894, 1.778, 15.097], [10.591, 1.598, 23.749], [5.343, 9.432, 22.648], [1.844, 7.993, 24.172], [7.092, 1.596, 23.749], [1.801, 3.218, 18.654], [10.591, 6.848, 23.748], [5.192, 9.703, 20.548], [3.593, 8.315, 22.355], [8.841, 9.434, 22.651], [3.592, 6.844, 23.745], [5.259, 4.432, 20.45], [1.839, 5.552, 24.114], [1.842, 4.181, 22.646], [10.634, 5.936, 20.049], [8.837, 5.554, 24.121], [3.544, 0.464, 20.112], [1.801, 4.452, 20.46], [8.843, 2.747, 24.175], [1.841, 9.686, 20.508], [7.092, 3.067, 22.36], [3.516, 9.824, 18.461], [8.843, 7.996, 24.176], [5.341, 7.993, 24.174], [8.84, 4.184, 22.649], [3.546, 2.209, 17.602], [10.652, 4.972, 16.182], [8.96, 8.459, 18.594], [10.73, 9.78, 18.517], [3.592, 3.064, 22.354], [5.34, 2.744, 24.174], [5.214, 3.353, 18.569], [8.837, 0.305, 24.124], [10.58, 0.345, 22.164], [7.058, 4.305, 18.652], [8.938, 4.51, 20.417], [1.844, 2.743, 24.173], [3.587, 0.34, 22.163], [3.65, 5.856, 20.018], [3.514, 7.121, 18.152], [8.854, 7.057, 20.24], [7.096, -0.016, 16.749], [1.345, 0.663, 15.492], [7.617, 6.81, 18.035], [9.45, 8.674, 13.922], [1.842, 9.431, 22.647], [10.591, 8.319, 22.36], [7.087, 0.344, 22.164], [1.839, 0.302, 24.116], [5.342, 4.182, 22.647], [3.588, 5.59, 22.162], [8.958, 9.714, 20.368], [5.034, 1.805, 19.851], [7.092, 6.845, 23.748], [7.086, 5.593, 22.162], [7.168, 5.9, 19.963], [1.955, 1.719, 20.038], [1.926, 7.027, 20.193], [5.342, 0.302, 24.119], [8.898, 1.854, 20.203], [7.093, 8.318, 22.36], [5.437, 9.566, 16.219], [10.58, 5.594, 22.163], [8.969, 3.31, 18.71], [10.609, 0.644, 19.984], [10.592, 3.069, 22.36], [3.592, 1.595, 23.746], [1.794, 8.485, 18.719], [5.342, 5.551, 24.118], [8.833, 9.507, 16.718], [10.637, 7.244, 18.359], [2.067, 5.913, 16.102], [4.446, 6.884, 15.609], [7.766, 0.793, 15.095], [6.973, 9.379, 18.538], [5.152, 8.516, 18.795], [10.677, 4.633, 18.46], [3.55, 9.612, 14.129], [6.176, 9.618, 12.979], [2.275, 8.506, 16.562], [6.505, 1.792, 13.555], [5.418, 6.93, 19.939], [3.522, 4.509, 18.511], [5.175, 3.067, 12.395], [1.503, 3.477, 16.608], [5.381, 8.409, 14.52], [3.375, 0.194, 16.134], [9.955, 0.149, 14.721], [7.179, 5.487, 16.215], [2.834, 3.042, 13.687], [7.128, 1.694, 17.919], [3.444, 3.812, 15.622], [7.034, 0.63, 19.996], [7.712, 3.818, 14.131]]}, "run_times": ["melt and quench of 2 cells with the learned potential PET-MAD, 64 runs (166 atoms): 3,061 to 6,061 s each on 4 vCPUs (AMD EPYC, Intel Xeon).", "r²SCAN relaxation, 127 runs (166 atoms): 162 to 914 s each on 16 vCPUs (AMD EPYC, Intel Xeon).", "HSE06 single point, 4 runs (166 atoms): 492 to 948 s each on 16 vCPUs (AMD EPYC, Intel Xeon)."]}